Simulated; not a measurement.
{"formula": "Rb2As3", "space_group": "Fmmm", "property": "lattice thermal conductivity", "of": {"temperature_K": 300}, "method": {"name": "the phonons' Boltzmann equation with three-phonon, four-phonon and isotope scattering, and wave-like tunnelling between branches, on forces from r²SCAN+rVV10", "program": "The DFT code, phono3py 4.13 and FourPhonon 1.3, with our own scripts for the force constants", "known_error": "In our tests near 300 K, some in PBEsol, crystals that were too anharmonic for this method or had imaginary modes came out at 0.3 to 4 times the measured value."}, "notes": ["An element's sites are numbered in the order in which the structure lists them.", "Wavevectors q are in the reciprocal axes of the conventional cell."], "caution": "Some of these results are doubtful; see the notes after them.", "structure": {"cell": {"a": 9.049, "b": 10.098, "c": 15.087}, "sites": [["Rb", "8f", 0.25, 0.25, 0.25], ["Rb", "8h", 0, 0.2364, 0], ["As", "8i", 0, 0, 0.341], ["As", "16n", 0.2282, 0, 0.4209]], "relaxed_in": "r²SCAN+rVV10", "starting_structure": "a calculated one from the Materials Project"}, "values": {"conductivity_W_per_m_K": null}, "ground_state": {"method": "r²SCAN+rVV10", "program": "dft", "energy_above_hull_meV_per_atom": 0, "magnetic_order": "none"}, "notes_on_the_results": {"notes": ["The conductivity isn't settled, since at 300 K the calculated widths of its phonons are on average 17.8% of their frequencies, counting none as over 100%, and we trust this perturbation theory only up to 8%. Without four-phonon scattering, whose calculated rates are unsure once they are so high, the mean width would be 4.7%. The fitted force constants give no imaginary phonon.", "The solution itself came to 0.38 W/(m K), as a mean over directions. That and the figures below may be far off, and count as no values. In our tests, crystals that were too anharmonic mostly came out at 0.4 to 0.9 times their measured conductivities, but CuI at 4 times. The force constants were fitted to the forces in 128 randomly displaced supercells, with Born charges found by perturbation theory with r²SCAN.", "By direction, the solution came to 0.39 W/(m K) along a, 0.38 along b and 0.35 along c.", "The heat capacity is 1.16 MJ/(m³ K). In displacements as large as classical thermal motion's, the cubic forces are 22% of the harmonic ones. The strongest bonds set that figure, which says little of a loosely held atom. Over all the modes, most of which carry little heat, the phonons' widths are on average 17.8% of their frequencies, and would be 4.7% without four-phonon scattering. Four-phonon collisions make 31% of the scattering of those that carry the heat.", "Half of the heat is carried by phonons below 18 cm⁻¹, and nine tenths below 64, in a spectrum that reaches 287 and whose widest gap runs from 127 to 197. Half is carried by free paths of over 9.3 nm, in modes that hold 0.51% of the heat capacity. Half is carried by phonons that are faster than 1.4 km/s, and half by those that live longer than 5.4 ps. These medians follow whichever modes still carry the heat, so more scattering can raise them.", "By frequency, in steps of 10 cm⁻¹ from zero, the shares of the heat are 21, 32, 6, 12, 12, 5, 4, 2 and 3%, with 4% above 90. By branch, counted from the lowest at each wavevector, the first 6 carry 30, 16, 19, 14, 4 and 2%, and the other 24 together 15%.", "These are the 8 modes with the largest shares of the heat on this mesh of 980 wavevectors, each with its number of equivalent wavevectors, its frequency, speed and lifetime, and their joint share: branch 1 at q = (1/7, 0, 0), ×2, 6 cm⁻¹, 1.2 km/s, 200 ps, 6.0%; branch 3 at q = (0, 1/7, 0), ×2, 14 cm⁻¹, 3.0 km/s, 30 ps, 5.1%; branch 1 at q = (0, 0, 1/5), ×2, 5 cm⁻¹, 1.1 km/s, 220 ps, 4.6%; branch 3 at q = (0, 0, 1/5), ×2, 11 cm⁻¹, 2.5 km/s, 40 ps, 4.5%; branch 1 at q = (0, 1/7, 1/5), ×4, 10 cm⁻¹, 1.5 km/s, 42 ps, 2.9%; branch 3 at q = (1/7, 0, 0), ×2, 13 cm⁻¹, 2.4 km/s, 22 ps, 2.7%; branch 1 at q = (1/7, 0, 1/5), ×4, 10 cm⁻¹, 1.4 km/s, 31 ps, 2.2%; branch 2 at q = (0, 1/7, 0), ×2, 9 cm⁻¹, 1.8 km/s, 32 ps, 2.0%. The modes nearest Γ also stand for the longer waves that the mesh misses, so their shares, and those of the lowest frequencies, depend on the mesh. The four-phonon rates are sampled at random, so the lifetime and share of a mode that is scattered mostly that way can be far off.", "It would be 64% higher without four-phonon scattering, the same with one isotope of each element, and the same by relaxation times, which treat every collision as resisting the flow. The rise without four-phonon scattering is more than those collisions' share suggests, partly since it rests on modes with little other scattering, which are sampled coarsely. Tunnelling between modes gives 37% of it, or 0.14 W/(m K), which is left out of the shares of the heat above. Our own correction for the longest sound waves, which phono3py's mesh samples poorly, gives 10% of the conductivity. In grains of 100 nm, whose walls scatter every phonon, it is 0.32 W/(m K), or 84% as much. That includes 0.14 W/(m K) of tunnelling, which was calculated again with the walls' scattering added to the modes' widths. Of the heat in those grains, tunnelling aside, half is carried below 32 cm⁻¹ and nine tenths below 73, and the lowest three branches carry 55%. With tunnelling, the conductivity within such a grain is 0.33 W/(m K) along a, 0.33 along b and 0.29 along c. Tunnelling isn't calculated again for the mean values without four-phonon scattering and with one isotope of each element, but is held at 0.14 W/(m K).", "By the fitted force constants, the lowest optical mode at Γ is 23 cm⁻¹, moving the atoms mostly along b, with 90% of its kinetic energy on As (46% on As2 and 43% on As1) and 10% on Rb; and the lowest mode of the waves that double the cell, at the zone-boundary point q = (0, 0, 1), is 21 cm⁻¹, moving the atoms mostly along a, with 69% of its kinetic energy on As (47% on As2 and 22% on As1) and 31% on Rb (26% on Rb2). Under 40 cm⁻¹ the fit can be off by tens of cm⁻¹, and can hide a weak instability. A mode can be low because its atoms are heavy, so these shares needn't show which atom is held most loosely.", "At 300 K its phonons are strongly damped. Heat then also shifts their frequencies, which is left out, and can change the value by a third or more.", "A separate calculation of its harmonic spectrum, by frozen waves, found no imaginary mode at its own wavevectors.", "The remaining notes are on the crystal's structure and ground state.", "At its size, the gap in r²SCAN+rVV10 is typically 20 to 40% too narrow, by our tests, and can be under half the real one."]}, "run_times": {"this_property": ["Drawing of randomly displaced supercells: 2 s on 4 vCPUs (AMD EPYC).", "r²SCAN+rVV10 single point, 130 runs: from 6 s (40 atoms, 6 k-points) to 27 s (50 atoms, 12 k-points) on 16 vCPUs (AMD EPYC), summing to 26 min.", "r²SCAN+rVV10 single point, 2 runs (30 atoms, 4 k-points): 19 to 21 s each on 4 vCPUs (AMD EPYC).", "r²SCAN DFPT permittivity and Born charges with their ground state (10 atoms, 128 k-points, further k-points of its own for the field's response): 56 s on 16 vCPUs (AMD EPYC).", "phono3py and FourPhonon, phonon Boltzmann transport with three-phonon scattering and randomly sampled four-phonon processes, after a fit of force constants to given forces (10 atoms, 980 three-phonon q-points): 7.9 min on 16 vCPUs (AMD EPYC).", "Together these used 9.4 vCPU-hours."]}}